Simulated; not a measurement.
{"formula": "PdAg2F", "space_group": "P4/mmm", "property": "optical response and colour of a metal", "method": {"name": "r²SCAN", "program": "dft", "known_error": "In our tests on 21 metals, its reflectance near 633 nm missed the measured one by 4 percentage points in the median, but by 19 to 28 in copper, TiN and AuAl₂, and in an earlier test by 38 in VN."}, "notes": ["The spectrum is that of independent particles, without local fields or spin–orbit coupling. The free electrons' damping isn't calculated, but taken as 0.1 eV. The transitions between bands are smeared by 0.1 eV, and their lifetimes, which would smooth peaks and dips, are left out.", "A reflectance is a flat surface's at normal incidence, and the colour is that of its mirror reflection in daylight. They and ε are means over polarisations. The film is free-standing and has that mean ε, and the sunlight is AM1.5G. The sphere is far smaller than the wavelength, and a value for a range is a mean over photon energy.", "r²SCAN puts the filled d bands of Ag too high, so any transitions from them begin too low, in a true metal by some tenths of an eV.", "The lowest plasmon is taken as the first energy at which ε₁ rises through zero with an ε₂ under 2, or under 5 if that zero is sharp."], "values": {"unscreened_plasma_energy_of_free_electrons_eV": 4.58, "least_unscreened_plasma_energy_over_polarisations_eV": 2.23, "polarisation_of_plasmon_and_onset": "across c", "lowest_plasmon_eV": null, "interband_onset_eV": 0.54, "reflectance_percent": {"450 nm": 37, "550 nm": 44, "633 nm": 43, "650 nm": 44}, "permittivity_at_633_nm": {"ε1": 2.4, "ε2": 9.9}, "interband_ε2": {"0.5 eV": 0.47, "0.75 eV": 6.4, "1 eV": 6.4, "1.25 eV": 6.8, "1.5 eV": 7.4, "2 eV": 9.6, "3 eV": 6.4, "5 eV": 4.5}, "colour_CIELAB": {"L*": 72, "a*": -3, "b*": 7, "C*": 7}, "sunlight_absorbed_by_an_opaque_piece_percent": 51, "daylight_through_a_10_nm_film_percent": 42, "width_of_hyperbolic_range_eV": 0.53, "absorption_of_a_small_sphere_in_water_um2_per_um3": {"400 to 700 nm": 29, "700 to 1350 nm": 9.2}, "mean_interband_ε2_from_800_to_2500_nm": 5.9}, "structure": {"cell": {"a": 2.83, "c": 7.286}, "sites": [["Pd", "1a", 0, 0, 0], ["Ag", "2h", 0.5, 0.5, 0.2757], ["F", "1b", 0, 0, 0.5]], "relaxed_in": "r²SCAN", "starting_structure": "a calculated one from the Alexandria database"}, "ground_state": {"method": "r²SCAN", "program": "dft", "energy_above_hull_meV_per_atom": 41, "magnetic_order": "none"}, "notes_on_the_results": {"notes": ["The free electrons' plasma energy is 4.58 eV (5.4 across c and 2.2 along c). The plasmon is given for light polarised across c, where the crystal conducts best. That polarisation's ε₁ first rises through zero at 3.04 eV, but with an ε₂ of 4.6 that is too damped to count as a plasmon. With such a loss a zero counts only if its width is under a fifth of its energy, and this one's width is more than that energy. That polarisation has no plasmon up to 24 eV.", "Up to 8 eV, the mean ε₂ of the transitions between bands has a local peak of 9.8 at 2.1 eV. For light polarised across c, the ε₂ of the transitions between bands first reaches 1 at 0.54 eV.", "At 633 nm, by axis, ε is −1.7 + 8.2i across c and 11 + 13i along c. Depending on the polarisation, it reflects 44% across c and 41% along c, a contrast of 3 points.", "The absorption of a small sphere of it in water has no strong, clear peak between 0.5 and 5 eV. The sphere's plasmon needs ε₁ near −3.5 and a small ε₂.", "From 0.66 eV to 1.19 eV the crystal is hyperbolic: ε₁ is negative for one polarisation and positive for another, and in both larger in size than ε₂. The loss matters least at 0.79 eV, where ε is −31 + 15i across c and 6.7 + 3.2i along c. Its lower end is set by the positive ε₁, and just beyond it ε is 3.1 + 3.3i along c. Its upper end is set by the negative ε₁, and just beyond it ε is −10 + 10i across c."]}, "run_times": {"this_property": ["r²SCAN single point with independent-particle optics (4 atoms, 968 k-points, 484-point k-mesh for the optics, 57 bands, k·p interpolation between the k-points): 44 s on 4 vCPUs (Intel Xeon)."]}}